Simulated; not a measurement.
{"formula": "Cs2LiNpBr6", "space_group": "Fm-3m", "property": "magnetic ground state among collinear orders", "method": {"name": "r²SCAN+U (U = 1 eV on Np)", "program": "dft", "known_error": "Our tests don't give its error for the magnetic order of a compound of Np or Pu, and it can choose the wrong order, or give one to a crystal that really has none."}, "notes": ["The moments are spins alone, and a site's is that within a sphere whose radius is about 0.4 of its atom's shortest bond.", "The values with spin–orbit coupling rest on a further run, with no atom moved and the spins started along c. All the others leave it out. A small change in an actinide's spin doesn't show that the coupling matters little.", "The moments on neptunium are the spins alone, without the orbital moment, which opposes the spin and is usually as large or larger. The real moments on neptunium, and their order, may be quite different, or they may vanish.", "With spin–orbit coupling a gap in r²SCAN+U is usually too narrow, so it needn't be nearer the real one than the gap without."], "caution": "Some of these results are doubtful; see the notes after them.", "structure": {"cell": {"a": 11.259}, "sites": [["Cs", "8c", 0.25, 0.25, 0.25], ["Li", "4a", 0, 0, 0], ["Np", "4b", 0.5, 0.5, 0.5], ["Br", "24e", 0.2438, 0, 0]], "relaxed_in": "r²SCAN+U (U = 1 eV on Np)", "starting_structure": "a calculated one from the Alexandria database"}, "values": {"magnetic_order": "ferromagnetic", "kind_of_order_is_decided_in_this_method": false, "net_moment_μB_per_formula_unit": 4.0, "magnetisation_T": 0.13, "site_moments_μB": {"Np": 3.76}, "with_spin_orbit": {"sizes_of_spin_moments_μB": {"Np": 3.64}, "net_spin_moment_μB_per_formula_unit": 3.88}, "without_it_on_the_same_k_points": {"sizes_of_spin_moments_μB": {"Np": 3.76}, "net_spin_moment_μB_per_formula_unit": 4.0}, "list_of_orders": [{"order": "parallel spins", "energy_meV_per_magnetic_atom": 0}, {"order": "spins opposed in 2/3 of the Np–Np pairs at 7.94 Å and 2/3 at 7.98 Å", "energy_meV_per_magnetic_atom": 0.0}, {"order": "spins opposed in 2/3 of the Np–Np pairs at 7.94 Å and 1/3 at 7.98 Å", "energy_meV_per_magnetic_atom": 0.1}, {"order": "spins opposed in none of the Np–Np pairs at 7.94 Å and all at 7.98 Å", "energy_meV_per_magnetic_atom": 0.2}]}, "ground_state": {"method": "r²SCAN+U", "program": "dft", "energy_above_hull_meV_per_atom": 2}, "notes_on_the_results": {"notes": ["By their coarse meshes of k-points, the list's energies can be several meV off.", "The magnetic order is undecided, since the lowest states are too close to rank with confidence. One of them has opposed spins and no net moment, and the values are for another. The spins lie 7.9 Å or more apart and hardly couple, so they would be paramagnetic at all but the lowest temperatures.", "This is the lowest state found from four collinear starts. The list's distances and energies, per Np, are from rougher runs with fewer k-points, on the structure relaxed from parallel spins. With the full k-points, and relaxed only where that promised a gain, the best other state lies within 0.1 meV per Np of it. In the rougher runs, an opposed order at +0.2 meV per Np has a gap in r²SCAN+U that is 0.08 eV wider than parallel spins'.", "An order of the f orbitals strains the crystal by up to 0.6% and shifts atoms by up to 0.02 Å, which is averaged out in the structure that is given.", "The electrons with a U may settle in several states, and this is the lowest that a search found in this cell. The orbitals with a U have less symmetry than the starting structure, and the atoms were free to follow. A run that starts from free atoms' orbitals, with high parallel spins, ends instead in another insulating state. That lies 79 meV per atom above the lowest state that a search of the orbitals finds, with both on a starting guess that a learned potential had relaxed and DFT hadn't."]}}